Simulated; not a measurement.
{"formula": "ZnGa2Se4", "space_group": "I-4", "property": "cell", "units": {"volume": "Å³ per atom", "a": "Å", "c": "Å"}, "notes": ["A calculated cell leaves out zero-point and thermal expansion, unless its method names them.", "The starting structure is a calculated one from the Materials Project, with 7 atoms in the primitive cell.", "A method without structure_from relaxed the crystal itself. Its time sums all of its runs on this crystal, with any search of magnetic orders. A method with structure_from starts from that ground state, whose runs its time leaves out, and so does one with relaxed_again_from, which then relaxes the crystal by its own method. Runs on elements and free atoms, which many crystals share, are mostly left out too. Machines differ, so like runs' times can differ severalfold. K-points are counted before symmetry."], "calculated": {"the local density approximation": [{"method": "LDA", "program": "our DFT code", "values": {"volume": 22.66, "a": 5.433, "c": 10.746}, "vCPU_hours": 0.039, "longest_run": "Our DFT code, LDA single point (7 atoms, 245 k-points): 11 s on 4 vCPUs (Intel Xeon)"}], "GGAs": [{"method": "AM05", "program": "VASP 6.6.1", "values": {"volume": 24.0, "a": 5.548, "c": 10.917}}, {"method": "BLYP", "program": "our DFT code", "values": {"volume": 26.9, "a": 5.767, "c": 11.323}, "vCPU_hours": 0.04, "longest_run": "Our DFT code, BLYP single point (7 atoms, 200 k-points): 12 s on 4 vCPUs (Intel Xeon)"}, {"method": "PBE", "program": "VASP 6.6.1", "values": {"volume": 25.12, "a": 5.635, "c": 11.076}}, {"method": "PBE", "program": "our DFT code", "values": {"volume": 25.05, "a": 5.629, "c": 11.067}, "vCPU_hours": 0.031, "longest_run": "Our DFT code, PBE single point (7 atoms, 4×4×4 k-mesh, spin-polarised): 6 s on 4 vCPUs (AMD EPYC)"}, {"method": "PBEsol", "program": "our DFT code", "values": {"volume": 23.52, "a": 5.505, "c": 10.864}, "vCPU_hours": 0.036, "longest_run": "Our DFT code, PBEsol single point (7 atoms, 4×4×4 k-mesh, spin-polarised): 10 s on 4 vCPUs (Intel Xeon)"}, {"method": "PBEsol", "program": "VASP 6.6.1", "values": {"volume": 23.55, "a": 5.508, "c": 10.864}}, {"method": "revPBE", "program": "our DFT code", "values": {"volume": 25.99, "a": 5.704, "c": 11.181}, "vCPU_hours": 0.032, "longest_run": "Our DFT code, revPBE relaxation (7 atoms, 4×4×4 k-mesh, 6 steps): 7 s on 4 vCPUs (AMD EPYC)"}, {"method": "RPBE", "program": "our DFT code", "values": {"volume": 26.35, "a": 5.733, "c": 11.225}, "vCPU_hours": 0.032, "longest_run": "Our DFT code, RPBE relaxation (7 atoms, 4×4×4 k-mesh, 6 steps): 7 s on 4 vCPUs (AMD EPYC)"}], "GGAs with dispersion forces": [{"method": "BEEF-vdW", "program": "VASP 6.6.1", "values": {"volume": 25.49, "a": 5.663, "c": 11.131}}, {"method": "optB86b-vdW", "program": "VASP 6.6.1", "values": {"volume": 24.12, "a": 5.552, "c": 10.954}}, {"method": "optB88-vdW", "program": "VASP 6.6.1", "values": {"volume": 24.6, "a": 5.589, "c": 11.027}}, {"method": "PBE+D3", "program": "our DFT code", "values": {"volume": 23.71, "a": 5.519, "c": 10.897}, "vCPU_hours": 0.033, "longest_run": "Our DFT code, PBE+D3 single point with band energies (7 atoms, 4×4×4 k-mesh, bands at 80 k-points): 7 s on 4 vCPUs (AMD EPYC)"}, {"method": "rev-vdW-DF2", "program": "VASP 6.6.1", "values": {"volume": 24.21, "a": 5.559, "c": 10.969}}, {"method": "revPBE+D3", "program": "our DFT code", "values": {"volume": 23.25, "a": 5.48, "c": 10.839}, "vCPU_hours": 0.033, "longest_run": "Our DFT code, revPBE+D3 single point (7 atoms, 245 k-points): 7 s on 4 vCPUs (AMD EPYC)"}, {"method": "rVV10", "program": "VASP 6.6.1", "values": {"volume": 25.06, "a": 5.62, "c": 11.105}}, {"method": "vdW-DF-cx", "program": "VASP 6.6.1", "values": {"volume": 23.68, "a": 5.517, "c": 10.891}}, {"method": "vdW-DF2", "program": "VASP 6.6.1", "values": {"volume": 27.09, "a": 5.772, "c": 11.384}}, {"method": "vdW-DF3-opt2", "program": "VASP 6.6.1", "values": {"volume": 24.02, "a": 5.543, "c": 10.945}}], "meta-GGAs": [{"method": "LAK", "program": "VASP 6.6.1", "values": {"volume": 25.33, "a": 5.658, "c": 11.076}}, {"method": "MS2", "program": "VASP 6.6.1", "values": {"volume": 24.05, "a": 5.551, "c": 10.926}}, {"method": "OFR2", "program": "VASP 6.6.1", "values": {"volume": 23.57, "a": 5.512, "c": 10.861}}, {"method": "revTPSS", "program": "VASP 6.6.1", "values": {"volume": 24.13, "a": 5.559, "c": 10.93}}, {"method": "r²SCAN", "program": "our DFT code", "values": {"volume": 24.21, "a": 5.569, "c": 10.929}, "vCPU_hours": 0.064, "longest_run": "Our DFT code, r²SCAN single point with band energies (7 atoms, 4×4×4 k-mesh, bands at 80 k-points): 13 s on 4 vCPUs (AMD EPYC)"}, {"method": "r²SCAN", "program": "VASP 6.6.1", "values": {"volume": 24.21, "a": 5.567, "c": 10.937}}, {"method": "r²SCAN", "program": "ABINIT 10.8.3", "values": {"volume": 24.17, "a": 5.565, "c": 10.929}}, {"method": "r²SCAN+D3", "program": "our DFT code", "values": {"volume": 23.7, "a": 5.527, "c": 10.86}, "vCPU_hours": 0.042, "longest_run": "Our DFT code, r²SCAN+D3 single point with band energies (7 atoms, 4×4×4 k-mesh, bands at 80 k-points): 10 s on 4 vCPUs (AMD EPYC)"}, {"method": "r²SCAN+D4", "program": "our DFT code", "values": {"volume": 23.79, "a": 5.535, "c": 10.873}, "vCPU_hours": 0.053, "longest_run": "Our DFT code, r²SCAN+D4 relaxation (7 atoms, 4×4×4 k-mesh, 5 steps): 14 s on 4 vCPUs (Intel Xeon)"}, {"method": "r²SCAN+rVV10", "program": "our DFT code", "values": {"volume": 23.72, "a": 5.527, "c": 10.868}, "vCPU_hours": 0.056, "longest_run": "Our DFT code, r²SCAN+rVV10 single point with band energies (7 atoms, 4×4×4 k-mesh, bands at 80 k-points): 15 s on 4 vCPUs (Intel Xeon 6975P-C)"}, {"method": "r²SCAN-L", "program": "VASP 6.6.1", "values": {"volume": 24.36, "a": 5.577, "c": 10.964}}, {"method": "SCAN", "program": "VASP 6.6.1", "values": {"volume": 24.02, "a": 5.551, "c": 10.916}}], "hybrid functionals": [{"method": "B3LYP", "program": "our DFT code", "values": {"volume": 25.88, "a": 5.703, "c": 11.139}, "vCPU_hours": 0.34, "longest_run": "Our DFT code, B3LYP single point with band energies (7 atoms, 4×4×4 k-mesh, bands at 1 k-point): 39 s on 16 vCPUs (AMD EPYC)"}, {"method": "HSE06", "program": "our DFT code", "values": {"volume": 24.5, "a": 5.596, "c": 10.955}, "vCPU_hours": 0.44, "longest_run": "Our DFT code, HSE06 single point (7 atoms, 4×4×4 k-mesh): 46 s on 16 vCPUs (Intel Xeon)"}, {"method": "HSE06", "program": "VASP 6.6.1", "values": {"volume": 24.51, "a": 5.596, "c": 10.961}}, {"method": "HSE06+D3", "program": "our DFT code", "values": {"volume": 23.1, "a": 5.479, "c": 10.77}, "vCPU_hours": 0.36, "longest_run": "Our DFT code, HSE06 single point with band energies (7 atoms, 75 k-points, bands at 3 k-points): 46 s on 16 vCPUs (Intel Xeon)"}, {"method": "HSEsol", "program": "our DFT code", "values": {"volume": 23.49, "a": 5.512, "c": 10.822}, "vCPU_hours": 0.57, "longest_run": "Our DFT code, HSEsol relaxation (7 atoms, 32 k-points, 5 steps): 92 s on 16 vCPUs (Intel Xeon)"}, {"method": "PBE0", "program": "our DFT code", "values": {"volume": 24.42, "a": 5.592, "c": 10.932}, "vCPU_hours": 0.18, "longest_run": "Our DFT code, PBE0 relaxation (7 atoms, 32 k-points, 4 steps): 16 s on 16 vCPUs (AMD EPYC)"}, {"method": "r²SCAN0", "program": "our DFT code", "values": {"volume": 24.0, "a": 5.558, "c": 10.878}, "vCPU_hours": 0.31, "longest_run": "Our DFT code, r²SCAN0 single point with band energies (7 atoms, 4×4×4 k-mesh, bands at 2 k-points): 33 s on 16 vCPUs (AMD EPYC)"}, {"method": "r²SCANh", "program": "our DFT code", "values": {"volume": 24.13, "a": 5.564, "c": 10.912}, "vCPU_hours": 0.39, "longest_run": "Our DFT code, r²SCANh single point with band energies (7 atoms, 4×4×4 k-mesh, bands at 2 k-points): 40 s on 16 vCPUs (Intel Xeon)"}]}}